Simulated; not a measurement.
{"formula": "Rb2NaDyF6", "space_group": "Fm-3m", "property": "band gap", "method": {"name": "HSE06, without phonons or spin–orbit coupling", "program": "our DFT code"}, "notes": ["Real 4f levels can lie within the gap, and absorb light below it.", "The remaining notes are on the crystal's structure and ground state.", "Dy is calculated as trivalent, with its 4f electrons held in the core, so their moment and levels are left out. Its PAW file is pslibrary's, regenerated with an added f projector that was set by agreement with VASP."], "structure": {"cell": {"a": 8.829}, "sites": [["Rb", "8c", 0.25, 0.25, 0.25], ["Na", "4a", 0, 0, 0], ["Dy", "4b", 0.5, 0.5, 0.5], ["F", "24e", 0.2553, 0, 0]], "relaxed_in": "r²SCAN", "starting_structure": "a calculated one from the Alexandria database"}, "values": {"band_gap_eV": 8.81, "gap_type": "direct", "valence_top_at": "Γ", "conduction_bottom_at": "Γ", "least_direct_gap_eV": 8.81}, "ground_state": {"method": "r²SCAN", "program": "our DFT code", "energy_above_hull_meV_per_atom": 0, "band_gap_eV": 7.56, "magnetic_order_without_4f_moments": "none"}, "notes_on_the_results": {"on_the_method": {"known_error": "In our tests on 19 halides to which it gave over 6 eV, HSE06 was 2 eV narrower than the measured gap on average."}}, "run_times": {"this_property": ["Our DFT code, HSE06 single point with band energies (10 atoms, 3×3×3 k-mesh, bands at 3 k-points): 18 s on 16 vCPUs (Intel Xeon)."]}}